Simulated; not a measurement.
{"formula": "MoCr4", "space_group": "I4/m", "property": "altermagnetism and spin splitting", "method": {"name": "r²SCAN", "program": "dft", "known_error": "Its classing of a given order agreed with a second analysis for all 137 antiferromagnets in our tests, so it is as sure as the calculated order and structure."}, "notes": ["The remaining notes are on the crystal's structure and ground state.", "r²SCAN puts the magnetic metals Cr, Fe and Co too low in energy beside many of their compounds, so one that has been made can seem unstable, most of all where that element is among its competing phases.", "r²SCAN can give a metal moments that are too large, or that the real one lacks, and can choose the wrong order."], "structure": {"cell": {"a": 6.691, "c": 3.008}, "sites": [["Mo", "2a", 0, 0, 0], ["Cr", "8h", 0.2, 0.4033, 0]], "relaxed_in": "r²SCAN", "starting_structure": "a calculated one from the Alexandria database"}, "values": {"is_altermagnet": false, "largest_spin_moment_within_a_sphere_μB": 2.32, "best_other_order_less_best_altermagnet_meV_per_magnetic_atom": -325}, "ground_state": {"method": "r²SCAN", "program": "dft", "energy_above_hull_meV_per_atom": 97, "magnetic_order": "antiferromagnetic"}, "notes_on_the_results": {"notes": ["In the calculated order, spins are opposed in all of the Cr–Cr pairs at 2.59 Å and in all at 2.63 Å. The real crystal's pattern can be another.", "It isn't an altermagnet, since a translation takes one spin's atoms to the other's, which makes the two spins' bands the same at every k-point. Of the orders that were searched, the best altermagnet lies 325 meV per Cr higher. That compares the best order of each sort on the structure and k-points of the search's rougher runs, and so leaves out what each gains by relaxing."]}}